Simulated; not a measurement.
{"material": "amorphous P₁₃Te₇₈Se₉", "family": "infrared chalcogenide glasses", "design": {"base": "Te", "second": "P", "second_percent": 13, "third": "Se", "third_percent": 9, "fourth": null, "fourth_percent": 0}, "nominal_atomic_percent": {"P": 13.0, "Se": 9.0, "Te": 78.0}, "method": "One cell of this glass, which learned potentials quenched from the melt and DFT then relaxed. One cell's values scatter about the glass's. The melts were cooled under a load, which was chosen to bring six trial glasses near their measured densities. So fast a quench leaves more disorder than a real glass has, and the composition may really crystallise or unmix. VASP then calculated the cells in r²SCAN+rVV10 at one k-point, without spin. A cell counts as relaxed if no force is over 0.15 eV/Å. A learned potential proposes how the ions follow a strain or a field, and directions in which it slides are pinned. That can leave one cell's modulus a fifth too high. The moduli are Voigt's averages, an upper bound. Neighbours are counted within 0.4 Å of the sum of their covalent radii but not across four-membered rings, and their means are over the atoms. The mean bond length averages each kind of bond's median. The formation energy is from the elements' crystals and molecules, whose runs had their own cutoff and k-meshes, with no correction. The electrons' responses are plain r²SCAN's. The spectrum is of independent electrons on a finer mesh, with the empty bands raised by HSE06's shift. Tauc's line is fitted where α is 100,000 to 400,000 per cm. The index is at 1550 nm, from that spectrum alone. The index leaves out the defects' absorption, below the Tauc gap or under 0.25 eV in r²SCAN. A nearly gapless cell's index can be a fifth from the others'.", "check_against_measurements": {"summary": "Against measurements on chalcogenide films and glasses, this method's mean error, and its root-mean-square error in a change, were: density 3% low and 4% (32 cases, and 1 with no value); Young's modulus 14% low and 20% (32 cases); index 7% high and 11% (18 cases); dielectric constant κ 4% high and 24% (8 cases, and 2 with no value); Tauc gap 22% low and 29% (27 cases). Over amorphous materials of all sorts, they were 1% high and 2% for 50 bond lengths, and 1% high and 13% for 53 coordination numbers. Between like materials the Tauc gap did no better than predicting no change. There were too few cases to judge dielectric constant κ. No formation energy or thermal conductivity was compared.", "properties": {"density": {"bar": "met", "least_change_taken_as_resolved": "10%"}, "Young's modulus": {"bar": "missed, with an error in a change of 20%, against a bar of 13% and 44% for predicting no change", "least_change_taken_as_resolved": "22%"}, "refractive index": {"bar": "missed, with an error in a change of 11%, against a bar of 3.5% and 22% for predicting no change", "least_change_taken_as_resolved": "13%"}, "mean bond length": {"bar": "missed, with an error in a change of 2.7% among films, against a bar of 2% and 22% for predicting no change", "least_change_taken_as_resolved": "4%"}, "mean coordination number": {"bar": "missed, with an error in a change of 13% (15% among films), against a bar of 10% and 69% for predicting no change", "least_change_taken_as_resolved": "17%"}}, "failed": {"Tauc gap, between like materials": "an error in a change of 29%, against a bar of 9% and 24% for predicting no change"}}, "atoms_in_the_cell": {"P": 12, "Se": 9, "Te": 76}, "density_g_per_cm3": 5.356, "youngs_modulus_gpa": 18.282, "mean_coordination": 2.412, "mean_bond_length_angstrom": 2.717, "formation_energy_ev_per_atom": 0.13, "refractive_index": 4.902, "tauc_gap_ev": 0.47, "bulk_modulus_gpa": 15.219, "shear_modulus_gpa": 7.033, "hse06_gap_between_levels_at_gamma_ev": 0.473, "failures": ["It gave no response to a field. Its gap in r²SCAN is under 0.25 eV, which is too narrow for a finite field."], "structure_from_the_learned_potential": {"cubic_cell_side_angstrom": 14.789, "positions_angstrom": {"P": [[1.835, 6.329, 14.451], [0.703, 7.785, 2.266], [14.261, 9.036, 14.425], [13.11, 6.301, 0.846], [13.381, 7.196, 13.532], [4.057, 9.793, 9.926], [1.036, 8.228, 9.835], [13.404, 8.391, 1.648], [2.39, 9.426, 8.422], [0.493, 5.786, 1.323], [1.553, 8.477, 0.289], [3.628, 3.41, 7.953]], "Se": [[2.365, 4.015, 6.24], [8.677, 11.437, 6.289], [12.457, 12.655, 1.082], [2.282, 1.915, 9.096], [5.868, 8.593, 9.291], [0.379, 6.085, 12.713], [3.213, 7.728, 7.145], [8.161, 13.163, 10.566], [14.355, 9.847, 10.497]], "Te": [[1.313, 12.825, 1.923], [10.15, 1.25, 0.581], [11.585, 1.047, 4.241], [11.401, 3.106, 2.347], [3.08, 14.269, 3.56], [7.736, 2.841, 0.506], [11.878, 0.583, 9.322], [0.922, 1.164, 4.61], [1.548, 10.484, 3.685], [13.806, 14.365, 3.11], [4.386, 11.495, 6.567], [1.656, 12.592, 11.762], [13.885, 0.409, 7.297], [13.103, 3.065, 6.319], [13.634, 10.738, 4.577], [5.335, 0.994, 5.766], [1.493, 2.075, 13.546], [0.931, 3.71, 2.79], [4.753, 3.838, 0.651], [2.782, 8.435, 11.649], [0.11, 4.625, 7.829], [11.946, 8.644, 10.774], [6.499, 5.706, 12.178], [7.554, 2.318, 11.765], [5.097, 12.542, 1.998], [10.285, 9.642, 2.693], [7.56, 9.781, 10.974], [6.482, 12.718, 8.129], [10.798, 4.873, 12.771], [7.259, 2.942, 8.985], [7.255, 4.12, 3.828], [2.706, 13.6, 7.262], [6.657, 6.298, 1.86], [12.523, 13.114, 10.737], [10.693, 12.993, 6.298], [7.859, 0.522, 4.785], [12.947, 5.063, 10.045], [10.372, 6.678, 3.644], [14.123, 2.646, 0.567], [5.79, 10.155, 13.067], [4.779, 2.844, 3.455], [14.455, 14.515, 12.528], [10.178, 5.529, 0.631], [12.916, 7.443, 7.078], [3.977, 4.302, 11.867], [0.39, 12.768, 8.657], [5.896, 13.209, 12.365], [1.656, 7.665, 4.957], [3.958, 6.863, 3.347], [4.278, 13.267, 9.879], [14.106, 10.027, 7.174], [9.942, 4.001, 9.32], [14.04, 2.725, 11.023], [10.425, 10.191, 9.091], [8.209, 6.801, 6.882], [9.895, 8.527, 14.504], [10.201, 12.572, 2.15], [6.374, 4.749, 6.481], [12.877, 5.531, 3.75], [4.411, 9.496, 2.365], [10.633, 8.892, 6.565], [8.388, 12.552, 14.713], [7.224, 12.047, 3.951], [9.306, 0.422, 7.265], [10.314, 4.902, 6.737], [4.029, 1.179, 0.024], [5.526, 7.412, 14.1], [12.183, 1.921, 13.078], [7.339, 9.38, 3.037], [9.385, 7.173, 11.934], [9.428, 0.321, 11.647], [10.001, 11.008, 13.082], [3.425, 12.786, 13.934], [4.174, 1.278, 10.693], [3.369, 5.501, 9.445], [6.613, 0.319, 1.349]]}}, "structure_relaxed_by_dft": {"cubic_cell_side_angstrom": 14.951, "positions_angstrom": {"P": [[1.857, 6.373, 0.062], [0.727, 8.003, 2.536], [14.843, 9.388, 14.752], [13.267, 6.747, 0.847], [13.864, 7.618, 13.814], [4.278, 9.916, 10.075], [1.241, 8.308, 10.144], [13.73, 8.82, 1.71], [2.464, 9.631, 8.739], [0.305, 6.018, 1.569], [1.824, 8.547, 0.659], [3.519, 3.345, 8.052]], "Se": [[2.199, 4.105, 6.387], [8.479, 11.634, 6.215], [12.887, 12.547, 0.797], [2.275, 1.704, 9.097], [5.83, 8.324, 9.459], [0.626, 6.331, 13.094], [3.289, 8.008, 7.381], [8.333, 13.004, 10.518], [14.616, 9.756, 10.953]], "Te": [[1.413, 12.854, 1.72], [10.028, 1.254, 0.344], [11.798, 0.898, 4.078], [11.21, 2.999, 2.321], [3.034, 14.397, 3.422], [7.166, 2.986, 0.826], [12.288, 1.146, 9.226], [0.903, 1.038, 4.383], [1.6, 10.732, 3.656], [13.931, 14.339, 2.725], [4.407, 11.651, 6.571], [1.471, 13.196, 12.085], [14.257, 0.712, 7.21], [13.256, 3.131, 6.136], [14.257, 11.784, 5.117], [5.638, 0.482, 5.72], [1.097, 2.38, 13.635], [0.643, 3.724, 2.794], [4.458, 3.647, 0.686], [2.932, 8.89, 11.946], [14.946, 4.819, 7.644], [12.296, 8.564, 10.776], [6.36, 5.454, 12.196], [7.784, 2.057, 11.845], [5.262, 12.56, 1.807], [10.544, 9.365, 2.622], [7.735, 9.327, 10.932], [6.561, 12.671, 8.143], [11.557, 5.138, 13.08], [7.141, 3.294, 9.383], [6.866, 4.352, 4.597], [3.014, 13.947, 7.332], [6.294, 6.219, 1.752], [12.584, 13.5, 10.222], [10.572, 13.033, 6.719], [8.212, 0.536, 4.519], [13.132, 5.13, 10.496], [9.959, 6.458, 3.154], [13.884, 2.876, 0.703], [6.135, 10.094, 13.159], [4.716, 2.694, 4.279], [14.842, 14.756, 13.619], [9.612, 5.399, 0.496], [13.218, 7.875, 6.772], [3.782, 4.24, 12.002], [0.252, 13.252, 9.403], [6.246, 12.93, 12.413], [1.744, 7.973, 5.203], [3.788, 6.984, 3.401], [4.357, 13.401, 9.914], [14.507, 10.294, 7.402], [9.809, 4.233, 9.535], [14.113, 2.619, 11.074], [10.822, 10.248, 9.21], [8.48, 7.206, 6.833], [9.964, 8.343, 14.356], [10.733, 12.357, 2.146], [6.198, 5.477, 7.053], [12.449, 5.557, 3.88], [4.575, 9.653, 2.379], [10.912, 9.32, 6.485], [8.968, 12.265, 14.889], [7.699, 12.063, 3.624], [9.37, 0.545, 7.034], [10.315, 5.103, 6.982], [3.913, 1.046, 14.691], [5.447, 7.203, 14.184], [11.768, 2.253, 13.247], [7.484, 9.365, 3.031], [9.324, 6.938, 11.903], [9.621, 0.026, 11.494], [10.626, 10.898, 13.219], [3.923, 12.411, 14.252], [4.24, 1.265, 10.719], [3.092, 5.341, 9.566], [6.551, 0.302, 0.347]]}}, "run_times": ["melt and quench on a learned NEP in LAMMPS, and an anneal on PET-MAD-S 1.6, 6 runs (97 to 103 atoms): 1,034 to 1,278 s each on 4 vCPUs (AMD EPYC).", "r²SCAN+rVV10 relaxation in VASP, 6 runs (97 to 103 atoms): 1,816 to 3,158 s each on 16 vCPUs (AMD EPYC, Intel Xeon).", "a step, with no result, 4 runs: 68 to 190 s each on 16 vCPUs (AMD EPYC, Intel Xeon).", "r²SCAN+rVV10 elastic constants in VASP, with no result, 2 runs: 386 to 441 s each on 16 vCPUs (AMD EPYC).", "HSE06 levels in VASP, 4 runs (97 to 103 atoms): 218 to 289 s each on 16 vCPUs (AMD EPYC, Intel Xeon).", "r²SCAN optical spectrum in VASP, 4 runs (97 to 103 atoms): 473 to 1,149 s each on 16 vCPUs (AMD EPYC, Intel Xeon).", "r²SCAN+rVV10 elastic constants in VASP, 4 runs (97 to 103 atoms): 1,872 to 2,419 s each on 16 vCPUs (AMD EPYC)."]}